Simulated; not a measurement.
{"formula": "BiAuO2", "space_group": "C2/m", "property": "refractive index and optical absorption", "method": {"name": "r²SCAN by independent particles, moved to HSE06's gap, without excitons, local fields, phonons or spin–orbit coupling", "program": "dft", "known_error": "In our tests on 54 crystals with direct gaps over 1.2 eV, it missed the refractive index measured below the gap by 3% on average, while Abbe numbers were about a quarter too high, and absorption near the edge was often only half the measured."}, "notes": ["If p, d or f levels of Bi and Au form a band edge, spin–orbit coupling mixes them, which can shrink the spread between polarisations.", "The onsets share the error of HSE06's gap. In our tests on 56 compounds of Tl, Pb or Bi, HSE06 without spin–orbit coupling missed the measured gap by 0.5 eV on average, and was usually too wide.", "The remaining notes are on the crystal's structure and ground state.", "In our tests on compounds of Rh, Ir, Pd, Pt or Au with oxygen or a halogen, the gap in r²SCAN was typically 30 to 50% narrower than HSE06's, which may itself be too wide.", "With spin–orbit coupling a gap in r²SCAN is usually too narrow, so it needn't be nearer the real one than the gap without."], "caution": "Some of these results are doubtful; see the notes after them.", "values": {"refractive_index_at_long_wavelengths": 2.45, "electronic_permittivity": 5.99, "refractive_index_at_589_nm": 2.61, "refractive_index_at_589_nm_by_polarisation": {"at 14° from a": 2.52, "at 23° from c": 2.6, "along b": 2.7}, "birefringence_at_long_wavelengths": 0.133, "birefringence_at_589_nm": 0.183, "abbe_number": null, "onset_of_direct_absorption_at_1_per_μm_eV": 2.71, "onset_above_band_gap_eV": 0.75, "onset_of_direct_absorption_at_10_per_μm_eV": 3.5, "direct_absorption_at_589_nm_per_μm": 0, "efficiency_of_an_ideal_solar_cell_0.5_μm_thick_by_direct_absorption_percent": 5.8}, "structure": {"cell": {"a": 12.12, "b": 3.594, "c": 6.756, "beta": 99.3}, "sites": [["Bi", "4i", 0.2387, 0, 0.7373], ["Au", "2a", 0, 0, 0], ["Au", "2d", 0, 0.5, 0.5], ["O", "4i", 0.1636, 0, 0.1239], ["O", "4i", 0.3344, 0, 0.4928]], "relaxed_in": "r²SCAN", "starting_structure": "a calculated one from the Alexandria database"}, "ground_state": {"method": "r²SCAN", "program": "dft", "energy_above_hull_meV_per_atom": 89, "magnetic_order": "none"}, "notes_on_the_results": {"notes": ["Every transition is moved up by 0.63 eV, which makes the least direct gap 2.61 eV, as in HSE06. The band gap in HSE06 is 1.96 eV, and without phonons nothing is absorbed between the two.", "The transition across r²SCAN's least direct gap, at Γ, is allowed: its Kane energy 2|p|²/m is 1.35 eV, as a mean over polarisations.", "Some polarisation reaches 1 per μm at 2.63 eV, and at 3.22 eV all of them do, a spread of 0.60 eV. The first polarisation lies perpendicular to the ab plane and the last along a, 90° apart.", "Up to 10 eV, the mean ε₂, smoothed by 0.1 eV, has peaks of 7.7 at 5.3 eV and 6.2 at 7.5 eV.", "The mean index rises by 0.1600 from 656 to 486 nm, for an Abbe number of 10.1, which doesn't count, since the crystal absorbs at or near those wavelengths.", "Sunlight (AM1.5G) offers 15.5 mA/cm² above the band gap of 1.96 eV, of which a film 500 nm thick on a mirror, with no reflection at its front, absorbs 3.9 by direct transitions. With only the radiative loss of a perfect absorber with that gap, a film's efficiency would be 5.8%. With so indirect a gap a real film also absorbs with a phonon's help, as silicon does, and could be far more efficient.", "Spin–orbit coupling, which is left out, narrows the least direct gap by 0.41 eV, and may move the onsets by as much. A solar cell's efficiency could be far from this one.", "The remaining notes are on the crystal's structure and ground state.", "Another structure of this formula, one from the Materials Project in space group P2_1/m, lies 40 meV per atom below the crystal."]}, "run_times": {"this_property": ["HSE06 single point with band energies (8 atoms, 108 k-points, bands at 6 k-points): 30 s on 16 vCPUs (Intel Xeon).", "r²SCAN single point with independent-particle optics (8 atoms, 120 k-points, 60-point k-mesh for the optics, 76 bands, k·p interpolation between the k-points): 21 s on 4 vCPUs (AMD EPYC).", "r²SCAN single point with independent-particle optics (8 atoms, 120 k-points, 1 k-point for the optics, 13 empty bands): 9 s on 4 vCPUs (AMD EPYC).", "Together these used 10 vCPU-minutes."]}}